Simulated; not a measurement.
{"formula": "Y6NiGe2", "space_group": "P-62m", "property": "a calculation that gave no result", "of": {"calculation": "magnetocrystalline anisotropy", "settings": {"functional": "r2SCAN", "self-consistent": false}}, "method": {"name": "magnetocrystalline anisotropy, for the crystal as relaxed in r²SCAN", "program": "dft"}, "notes": ["The remaining notes are on the crystal's structure and ground state.", "r²SCAN can give a metal moments that are too large, or that the real one lacks, and can choose the wrong order."], "structure": {"cell": {"a": 7.959, "c": 4.139}, "sites": [["Y", "3f", 0.4074, 0, 0], ["Y", "3g", 0.7492, 0, 0.5], ["Ni", "1a", 0, 0, 0], ["Ge", "2d", "1/3", "2/3", 0.5]], "relaxed_in": "r²SCAN", "starting_structure": "a calculated one from the Open Quantum Materials Database"}, "ground_state": {"method": "r²SCAN", "program": "dft", "energy_above_hull_meV_per_atom": 69, "magnetic_order": "ferromagnetic"}, "notes_on_the_results": {"notes": ["The anisotropy is not settled, since the spins' response to spin–orbit coupling could not be solved."]}, "run_times": {"this_calculation": ["r²SCAN single point with force-theorem magnetic anisotropy, stopped by an error (9 atoms, 225 k-points, spin-polarised): 73 s on 16 vCPUs (Intel Xeon)."]}}